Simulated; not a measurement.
{"formula": "TbCoSi3", "space_group": "I4mm", "property": "optical response and colour of a metal", "method": {"name": "r²SCAN", "program": "our DFT code", "known_error": "In our tests on 21 metals, its reflectance near 633 nm missed the measured one by 4 percentage points in the median, but by 19 to 28 in copper, TiN and AuAl₂, and in an earlier test by 38 in VN."}, "notes": ["The spectrum is that of independent particles, without local fields or spin–orbit coupling. The free electrons' damping isn't calculated, but taken as 0.1 eV. The transitions between bands are smeared by 0.1 eV, and their lifetimes, which would smooth peaks and dips, are left out.", "A reflectance is a flat surface's at normal incidence, and the colour is that of its mirror reflection in daylight. They and ε are means over polarisations. The film is free-standing and has that mean ε, and the sunlight is AM1.5G. The sphere is far smaller than the wavelength, and a value for a range is a mean over photon energy.", "The 4f electrons of Tb are held in the core, so every transition from or to them is missing.", "The lowest plasmon is taken as the first energy at which ε₁ rises through zero with an ε₂ under 2, or under 5 if that zero is sharp. The strongest peak of energy loss can lie far higher. Over 8 eV ε₁ often grazes zero, so the plasmon can be many eV wide, and another zero could have counted. Its energy hasn't been tested against measurement.", "The remaining notes are on the crystal's structure and ground state.", "Tb is calculated as trivalent, with its 4f electrons held in the core, so their moment and levels are left out. Its PAW file is pslibrary's, regenerated with an added f projector that was set by agreement with VASP."], "values": {"unscreened_plasma_energy_of_free_electrons_eV": 4.1, "least_unscreened_plasma_energy_over_polarisations_eV": 3.52, "polarisation_of_plasmon_and_onset": "across c", "lowest_plasmon_eV": 17.75, "interband_onset_eV": null, "reflectance_percent": {"450 nm": 55, "550 nm": 55, "633 nm": 58, "650 nm": 58}, "permittivity_at_633_nm": {"ε1": 1.7, "ε2": 28}, "interband_ε2": {"0.5 eV": 39, "0.75 eV": 33, "1 eV": 23, "1.25 eV": 26, "1.5 eV": 34, "2 eV": 26, "3 eV": 17, "5 eV": 12}, "colour_CIELAB": {"L*": 80, "a*": 1, "b*": 1, "C*": 1}, "sunlight_absorbed_by_an_opaque_piece_percent": 43, "daylight_through_a_10_nm_film_percent": 18, "width_of_hyperbolic_range_eV": 0.0, "absorption_of_a_small_sphere_in_water_um2_per_um3": {"400 to 700 nm": 12, "700 to 1350 nm": 4.0}, "mean_interband_ε2_from_800_to_2500_nm": 30}, "structure": {"cell": {"a": 4.042, "c": 9.482}, "sites": [["Tb", "2a", 0, 0, 0], ["Co", "2a", 0, 0, 0.3434], ["Si", "2a", 0, 0, 0.5754], ["Si", "4b", 0, 0.5, 0.2423]], "relaxed_in": "r²SCAN", "starting_structure": "a calculated one from the Materials Project"}, "ground_state": {"method": "r²SCAN", "program": "our DFT code", "energy_above_hull_meV_per_atom": 0, "magnetic_order_without_4f_moments": "none"}, "notes_on_the_results": {"notes": ["The free electrons' plasma energy is 4.10 eV (4.4 across c and 3.5 along c). The plasmon is given for light polarised across c, where the crystal conducts best. That polarisation's ε₁ first rises through zero at 0.93 eV, but with an ε₂ of 26 that is too damped to count as a plasmon. The lowest zero that is sharp, or has little loss, is the plasmon at 17.75 eV.", "Up to 8 eV, the mean ε₂ of the transitions between bands has a local peak of 35 at 1.6 eV. For light polarised across c, the ε₂ of the transitions between bands is already over 1 at 0.3 eV, the lowest energy that is looked at, so no onset is given. A clear window, in which it stays under 1 just above the plasmon, is looked for only where the plasmon lies under 5 eV.", "At 633 nm, by axis, ε is −1.5 + 31i across c and 8.2 + 21i along c. Depending on the polarisation, it reflects 61% across c and 50% along c, a contrast of 11 points.", "The absorption of a small sphere of it in water has no strong, clear peak between 0.5 and 5 eV, but rises to 44 μm² per μm³ by 5 eV. The sphere's plasmon needs ε₁ near −3.5 and a small ε₂.", "From 2.36 eV to 3.63 eV, ε₁ is negative for one polarisation and positive for another, and that is the widest of several such stretches. But to count as hyperbolic it has to be larger in size than ε₂ in both, and no such range is 0.05 eV wide. Within that stretch it comes nearest at 2.71 eV, where ε is −3.2 + 21i across c and 2.9 + 19i along c."]}, "run_times": {"this_property": ["Our DFT code, r²SCAN single point with independent-particle optics (5 atoms, 864 k-points, 35 empty bands): 2.3 min on 4 vCPUs (AMD EPYC)."]}}